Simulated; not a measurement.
{"property": "capture of carriers at a defect's level", "host": "α-quartz SiO₂", "formula": "SiO2", "space_group": "P3_221", "defect": "an interstitial Na", "symbol": "Na_i", "level": "(+1/0)", "series": ["Capture at the levels of Na_i in α-quartz SiO₂", "Capture at the (+1/0) level of Na_i in α-quartz SiO₂, alone and with a neighbouring defect", "Capture at the (+1/0) level of interstitials in α-quartz SiO₂", "Capture at the (+1/0) level of interstitial Na, in several hosts"], "method": "Every value is calculated by DFT, and not measured, in our plane-wave PAW DFT code. Each is under its method's name: the screened hybrid HSE06; DD-r²SCAN, which is r²SCAN with a share of 1/ε∞ = 0.417 of unscreened exact exchange; the middle-range hybrid HISS; or plain r²SCAN, whose gap is too narrow. The cell has 144 sites, on r²SCAN's lattice, with one mean-value k-point and smooth cutoffs centred on 510 eV (HSE06 and HISS) and 540 eV (DD-r²SCAN and r²SCAN). Each charge's start came from a search of many sites, shapes and spins in r²SCAN and HSE06, on an earlier build. HSE06 relaxed those starts. To find two states that a downhill path joins, one charge's structure is then given the other charge and relaxed. Each method relaxed both states at those spins, and followed each along the line through the minima, with closed shells kept unpolarised. Lower electronic states were searched for at both minima's structures, and not at the other points. The points take a looser SCF tolerance than the default, which moved a test's energy by under 0.2 meV. Where the carrier leaves its orbital on the defect, the difference of the two curves is extended as a straight line. Levels have Kumagai and Oba's correction (Phys. Rev. B 89, 195205), and count from that method's own band edges. The ions beyond the cell are added, as a second vibration that a point charge displaces, to the relaxation energies, Huang–Rhys factors, light, barriers and cross-sections. Cross-sections follow Alkauskas, Yan and Van de Walle (Phys. Rev. B 90, 075202), on each method's anharmonic curves. All take HSE06's electron–phonon coupling with the bands within 26 meV of the edge, uncorrected for the cell's charge, and a point charge's Sommerfeld factor at HSE06's harmonic mean mass. That analysis is by our own code. There is no spin–orbit coupling, dispersion term, vibrational entropy or narrowing of the gap by vibrations.", "lab_check": {"result": "This kind missed most of the marks that were set before it was compared with measurements. Only its levels passed. The figures are HSE06's, mostly for Si, Ge and GaN, and no gate oxide or silicon nitride was checked.", "levels": "Passed in HSE06 and DD-r²SCAN, and missed in the other two. 55 of 57 were found, and missed by 0.13 eV on average (10% of the gap), and by up to 0.67. DD-r²SCAN's missed by 0.13, HISS's by 0.18 and r²SCAN's by 0.28. Differences within a host missed by 0.14 eV, which is 90% of their mean size, though those over 0.2 eV had the right sign in 93% of pairs. The only three in oxides (Ga₂O₃ and ZnO) were all about 0.4 eV too shallow (34 to 71% of their depth). HSE06's gaps of GaN and AlN are 8% too narrow, and the other hybrids' 5 to 16% too wide. Oxides' gaps may be further off.", "relaxation_energies": "Missed. 20 were too large by 0.17 eV on average (53% of the measured mean), as an offset and not a factor, and the other hybrids' were larger still. In GaN about 0.07 eV of that comes from how the measured ones are defined. Changes within a host were good to 28%, and those over 0.1 eV had the right sign in 96% of pairs. Ten phonon energies were 37% too low, largely as they leave out the ions beyond the cell.", "light": "Missed. All 16 energies were too low, by 0.45 eV on average (17%; DD-r²SCAN's missed by 12% and HISS's by 11%) and by up to 1.3 in ZnO, though changes over 0.2 eV within a host all had the right sign. Ten widths in GaN were within 11% on average, but their order was unreliable.", "cross_sections": "Missed badly. 30 of 44 got a value. The 16 that release under three times their relaxation energy were off by a median factor of 10, and by up to 10⁵. The other 14 were off by a median factor of about 6,000, and by up to 10¹⁰ or more, nearly all too low, as were all 7 at attractive centres.", "barriers": "Missed. The cross-sections' own had a value for only 11, which missed by 0.02 eV on average, or as much as their size. Of the 16 classical barriers on the curves, 8 were under 0.1 eV, and the rest were 0.12 to 2.3 eV. So a high barrier or a small cross-section here doesn't show that the real capture is slow."}, "known_error": "A random sample, of 69 levels of 25 defects, was repeated in HSE06 in a cell about twice as large, at one k-point. In gaps over 2 eV the levels moved by 0.3% of the gap on average, the relaxation energies by 1.5% of their mean and the barriers by 5% of theirs. In narrower gaps those were 1.3%, 7% and 27%, the last mostly in a few cases. Cross-sections typically moved under twofold, but at worst by over 10⁵ (in Ge). By the later, fuller set of those repeats, about one in nine distances between the minima, and one in seven Huang–Rhys factors, moved by 10% or more. Searching 26 crossings in all coordinates changed their barriers by about 20% of their mean, and lowered 5 by over 0.1 eV. In a small cell, VASP's HSE06 repeated 172 sums of the two relaxation energies to 0.3% of their mean in the wider gaps, and to 0.5% in the narrower. In one more it ended in another electronic state, and was 55% higher. A barrier that rests on an extended curve is rough. Searching 61 defects again, with three times the random moves, found a lower state at 7 of their 183 stable charges (4%).", "definitions": "Q is the mass-weighted distance along the straight line from the higher charge's minimum (x = 0) to the lower's (x = 1). A charge's relaxation energy is its energy at the other's structure above its own minimum. Its phonon energy is from the cell's curvature along Q about that minimum, and its Huang–Rhys factor counts the phonons in its relaxation. A barrier on the curves is the least classical energy at which the two states meet, with the carrier at its band's edge. Tunnelling or a crossing off the line can make a real activation energy far lower, and a repulsive centre's field adds to it. Marcus's is (released − λ)²/4λ, for the mean relaxation energy λ, where the two are within twofold. A capture is inverted if it releases more than the final charge's relaxation energy. Light's energies are vertical ones, between the level and that band's edge. They're given where they lie in the gap and both charges keep the carrier on the defect, and don't show that it glows. A width is at half height, for a Gaussian. It takes one vibration along the line for all those in the cell, and so is narrower than they would give wherever soft and stiff ones both take part. A cross-section is for direct capture by many phonons alone, into one final structure, and is the coefficient over √(3kT/m), with the density-of-states mass. It leaves out capture through excited or hydrogen-like states, other vibrations, Auger capture and light, so a real one can be far larger. The carrier is taken to be in its band, though many oxides trap holes by themselves. A host's atom between the sites, with an empty site beside it, has sometimes just swung aside by about 1 Å, with its bonds whole. A small v is a vacancy.", "notes_with_values_in_HSE06_unless_they_name_another_method": ["Some of these results are doubtful; see the notes after them."], "band_gap_eV": {"HSE06": 7.82, "DD-r²SCAN": 10.58, "HISS": 8.97, "r²SCAN": 6.61}, "level_above_valence_band_eV": {"HSE06": 7.41, "DD-r²SCAN": 9.24, "HISS": 8.3, "r²SCAN": 6.41}, "distance_between_the_minima_u½Å": {"HSE06": 7.29, "DD-r²SCAN": 7.66, "HISS": 7.54, "r²SCAN": 7.31}, "longest_move_of_an_atom_Å": {"HSE06": 0.78, "DD-r²SCAN": 0.8, "HISS": 0.79, "r²SCAN": 0.77}, "part_of_each_relaxation_energy_from_ions_beyond_the_cell_eV": 0.33, "states": [{"charge": 1, "net_spin_μB": 0, "structure_in_HSE06": "One Na lies between the sites, with 6 O at 2.16 to 2.46 Å.", "relaxation_energy_eV": {"HSE06": 3.37, "DD-r²SCAN": 3.62, "HISS": 3.59, "r²SCAN": 3.28}, "phonon_energy_meV": {"HSE06": 25, "DD-r²SCAN": 25, "HISS": 25, "r²SCAN": 25}, "Huang_Rhys_factor": {"HSE06": 120.0, "DD-r²SCAN": 130.0, "HISS": 130.0, "r²SCAN": 120.0}}, {"charge": 0, "net_spin_μB": 1, "structure_in_HSE06": "One Na lies between the sites, with 6 O at 2.18 to 2.42 Å and 2 Si at 2.71 to 2.75 Å.", "relaxation_is_a_rough_one_from_an_extended_curve_in": "HSE06, DD-r²SCAN, HISS and r²SCAN", "relaxation_energy_eV": {"HSE06": 2.62, "DD-r²SCAN": 3.55, "HISS": 3.34, "r²SCAN": 3.18}, "phonon_energy_meV": {"HSE06": 28, "DD-r²SCAN": 29, "HISS": 29, "r²SCAN": 27}, "Huang_Rhys_factor": {"HSE06": 84.0, "DD-r²SCAN": 110.0, "HISS": 110.0, "r²SCAN": 110.0}}], "electron_capture": {"reaction": "Na_i(+1) + e⁻ → Na_i(0)", "centre": "attractive", "energy_released_eV": {"HSE06": 0.42, "DD-r²SCAN": 1.34, "HISS": 0.67, "r²SCAN": 0.19}, "barrier_rests_on_an_extended_curve_in": "HSE06, DD-r²SCAN, HISS and r²SCAN", "Marcus's_barrier_eV": {"HSE06": 0.55, "DD-r²SCAN": 0.35, "HISS": 0.56, "r²SCAN": 0.71}, "absorbed_light_that_frees_the_carrier_eV": {"HSE06": 3.79, "DD-r²SCAN": 4.96, "HISS": 4.27, "r²SCAN": 3.48}, "doubts_on_the_cross_section": "An attractive centre often captures much faster through its hydrogen-like states.", "direct_multiphonon_cross_section_at_300_K_cm²": {"HSE06": 4e-21, "DD-r²SCAN": 4.2e-18, "HISS": 5.9e-22, "r²SCAN": 3.1e-24}, "its_range_among_the_hybrids_in_decades": 3.9, "in_HSE06": {"coupling_eV_per_u½Å": 0.12, "coupling_taken_at": "Na_i(0)", "Sommerfeld_factor_at_300_K": 25.0, "coefficient_at_300_K_cm³_per_s": 6.7e-14, "cross_section_cm²": {"150 K": "under 1e-24", "450 K": 2e-18}, "its_activation_energy_near_300_K_eV": 0.47}}, "hole_capture": {"reaction": "Na_i(0) + h⁺ → Na_i(+1)", "centre": "neutral", "energy_released_eV": {"HSE06": 7.41, "DD-r²SCAN": 9.24, "HISS": 8.3, "r²SCAN": 6.41}, "barrier_on_the_curves_eV": {"HSE06": "over 2.5", "DD-r²SCAN": "over 2.5", "HISS": "over 2.5"}, "Marcus's_barrier_eV": {"HSE06": 1.62, "DD-r²SCAN": 2.23, "HISS": 1.69, "r²SCAN": 0.78}, "emitted_light_eV": {"HSE06": 4.03, "DD-r²SCAN": 5.62, "HISS": 4.71, "r²SCAN": 3.13}, "its_width_at_0_K_eV": {"HSE06": 0.72, "DD-r²SCAN": 0.73, "HISS": 0.73, "r²SCAN": 0.71}, "no_cross_section": "No usable electron–phonon coupling was obtained."}, "agreement_between_methods": {"the_level_lies": {"in the gap's upper half": "HSE06, DD-r²SCAN, HISS and r²SCAN"}, "the_lower_barrier_on_the_curves_is": {"the electron's": "HSE06, DD-r²SCAN, HISS and r²SCAN"}, "the_electron's_capture_is": {"not inverted": "HSE06, DD-r²SCAN, HISS and r²SCAN"}, "the_hole's_capture_is": {"inverted": "HSE06, DD-r²SCAN, HISS and r²SCAN"}, "range_of_λ_among_the_hybrids_as_percent_of_its_mean": 18}, "atoms_in_HSE06": {"orbital_that_takes_the_carrier": "By Löwdin's projections at x = 0.57 and one k-point, which can make like atoms differ, it has 39% on Si1 (mostly p), 12% on Na1 (mostly s), 8% on O5 (mostly p) and 8% on O4 (mostly p), and 11% on the half of the atoms that is furthest from the defect.", "bonds_and_near_distances_that_change_most_Å_from_+1_to_0": ["O4–Na1 3.575 → 2.417", "O3–Na1 2.459 → 3.081", "O2–Na1 2.405 → 2.226", "O4–Si1 1.596 → 1.761", "Si1–O5 1.589 → 1.688", "Si1–O1 1.631 → 1.725"], "columns": "atom | place at x = 0, in Å from the defect's middle | move to x = 1, in Å | moments at x = 0 and 1, in μB | Bader charges likewise", "nearest_atoms": ["Na1 | 0.00 0.00 0.00 | 0.49 -0.30 0.38 | 0.00 0.01 | 0.88 0.88", "O1 | 1.78 1.20 -0.28 | 0.06 0.06 -0.09 | 0.00 0.02 | -1.68 -1.68", "O2 | 0.16 -1.88 1.49 | 0.06 -0.25 0.12 | 0.00 0.00 | -1.68 -1.68", "O3 | -1.59 0.55 -1.80 | 0.12 -0.01 -0.04 | 0.00 0.00 | -1.68 -1.68", "Si1 | 2.65 -0.01 -0.94 | 0.18 -0.01 -0.01 | 0.00 0.54 | 3.34 2.61", "O4 | 3.50 -0.68 0.23 | -0.66 -0.13 0.39 | 0.00 0.13 | -1.67 -1.68", "O5 | 3.53 0.52 -2.15 | -0.36 0.11 -0.32 | 0.00 0.12 | -1.67 -1.68"]}, "curves_in_HSE06": {"columns": "x | Q in u½Å | the cell's energy in eV above its own minimum, of Na_i(+1) | of Na_i(0). Brackets mark a point that the curve leaves out, as one charge's electrons are changing their state there or before it, and a dash one that wasn't obtained.", "points": ["-0.68 | -4.95 | 2.623 | (2.777)", "-0.52 | -3.78 | 1.425 | (1.607)", "-0.36 | -2.62 | 0.631 | (0.834)", "-0.20 | -1.44 | 0.175 | (0.395)", "0.00 | 0.00 | 0.000 | (0.230)", "0.14 | 1.04 | 0.076 | (0.302)", "0.29 | 2.08 | 0.285 | (0.479)", "0.43 | 3.13 | 0.608 | (0.653)", "0.57 | 4.17 | 1.038 | 0.593", "0.71 | 5.21 | 1.580 | 0.334", "0.86 | 6.25 | 2.243 | 0.095", "1.00 | 7.29 | 3.039 | 0.000", "1.18 | 8.59 | 4.243 | 0.178", "1.32 | 9.63 | 5.435 | 0.633", "1.46 | 10.65 | 6.890 | 1.453", "1.59 | 11.58 | 8.622 | 2.682"]}, "host_crystal": {"primitive_cell_Å": ["4.9192 0.0000 0.0000", "-2.4596 4.2602 0.0000", "0.0000 0.0000 5.4160"], "supercell_matrix": [[-2, 1, 0], [-2, -3, 0], [2, 1, 2]], "nearest_image_Å": 13, "means_over_directions_in_r²SCAN": {"optical_permittivity": 2.4, "static_permittivity": 4.5, "mean_longitudinal_optical_phonon_meV": 124}, "masses_of_one_band_and_valley_in_HSE06": {"electron": {"density_of_states": 0.49, "harmonic_mean": 0.49}, "hole": {"density_of_states": 4.2, "harmonic_mean": 3.0}}}, "notes_on_the_results": {"notes_with_values_in_HSE06_unless_they_name_another_method": ["Na_i(0) is never the lowest charge (a negative U), by at least 0.62 eV: +1 and -1 are equal at 6.78 eV from the valence band's edge.", "In HSE06, DD-r²SCAN, HISS and r²SCAN an atom moves by over 0.6 Å, so one straight vibration describes the change only roughly.", "A level that involves a strongly relaxed state can depend on the cell. "]}, "run_times": ["HSE06 relaxation and search for lower electronic states in our DFT code, 3 runs (145 atoms): 18 to 24 s each on one H100.", "HSE06 in our DFT code: both charges' relaxations, the points of both curves, and the searches for lower electronic states (145 atoms): 130 s on one H100.", "HSE06 relaxation of the perfect supercell, and band edges in the primitive cell, in our DFT code (144 atoms): 15 s on one H200.", "HSE06 electron–phonon couplings with the band edges in our DFT code (145 atoms): 82 s on one H100.", "DD-r²SCAN in our DFT code: both charges' relaxations, the points of both curves, and the searches for lower electronic states (145 atoms): 195 s on one H100.", "DD-r²SCAN relaxation of the perfect supercell, and band edges in the primitive cell, in our DFT code (144 atoms): 14 s on one H200.", "HISS in our DFT code: both charges' relaxations, the points of both curves, and the searches for lower electronic states (145 atoms): 362 s on one H100.", "HISS relaxation of the perfect supercell, and band edges in the primitive cell, in our DFT code (144 atoms): 24 s on one H200.", "r²SCAN in our DFT code: both charges' relaxations, the points of both curves, and the searches for lower electronic states (145 atoms): 929 s on 32 vCPUs (Intel Xeon).", "r²SCAN relaxation of the perfect supercell, and band edges in the primitive cell, in our DFT code (144 atoms): 10 s on 32 vCPUs (AMD EPYC)."]}